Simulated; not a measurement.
{"formula": "TmAgSe2", "space_group": "P2_12_12_1", "property": "point defect", "of": {"defect": "Tm on Ag's site"}, "method": {"name": "DD-RSH-CAM supercell at one k-point, with the atoms held where r²SCAN left them after a search in PBEsol, and corrected for its size, with the 4f electrons of Tm held in the core, as many as Tm³⁺ has", "program": "VASP 6.6.1, with our DFT code for the band gap and the permittivities, and pydefect 0.10.1 for the correction", "known_error": "This sort of defect wasn't checked systematically, but donors' levels deeper than 0.1 eV were 0.4 eV from measured ones on average, and anion vacancies' 0.2 eV; any level at which the 4f shell of Tm gains or loses an electron is missing, and so is any charge that needs one."}, "notes": ["Charges from +2 to −2 were calculated, in a supercell of 64 atoms whose images lie 10.8 Å apart. There, at one mean-value k-point, away from Γ, VASP relaxed 20 defect structures with PBEsol, and then, with r²SCAN, the best at each charge that the defect held. A relaxation stops, often at its first step in the second functional, once it is predicted to gain under 4 meV more in the first or 8 meV in the second, and that gain is counted. One that runs out of steps may have up to 50 meV left. The size correction (after Kumagai and Oba) uses a static permittivity of 14.7 to 17.6 by axis.", "Only the nearest neighbours are listed, so longer bonds may be left out.", "The remaining notes are on the crystal's structure and ground state.", "Tm is calculated as trivalent, with its 4f electrons held in the core, so their moment and levels are left out. Its PAW file is pslibrary's, regenerated with an added f projector that was set by agreement with VASP.", "Tm's empty 4f level may really lie below the conduction band, and narrow the gap.", "r²SCAN puts Cu's and Ag's filled d levels too high, so such a compound's gap is typically 0.6 to 1.1 eV too narrow, and can close."], "caution": "Some of these results are doubtful; see the notes after them.", "values": {"host_band_gap_eV": 2.29, "stable_charges": [2, 1, 0], "further_charges_may_be_stable": true, "transition_levels": [{"charges": "+2/+1", "above_valence_band_eV": 1.78, "below_conduction_band_eV": 0.51}, {"charges": "+1/0", "above_valence_band_eV": null, "below_conduction_band_eV": null}]}, "structure": {"cell": {"a": 4.169, "b": 6.803, "c": 13.614}, "sites": [["Ag", "4a", 0.0122, 0.208, 0.3761], ["Tm", "4a", 0.2275, 0.7098, 0.3715], ["Se", "4a", 0.2271, 0.585, 0.7258], ["Se", "4a", 0.2324, 0.9846, 0.5276]], "relaxed_in": "r²SCAN", "starting_structure": "a calculated one from the Materials Project"}, "ground_state": {"method": "r²SCAN", "program": "our DFT code", "energy_above_hull_meV_per_atom": 5, "magnetic_order_without_4f_moments": "none"}, "notes_on_the_results": {"notes": ["VASP then ran DD-RSH-CAM on six of the defect's structures and on the perfect cell, with the atoms held. Those are the states that were stable in r²SCAN or might become so, and the hybrid hasn't tested any other charge. The valence-band top is the perfect cell's highest level, moved by r²SCAN's step from its k-point to the true top, and the gap of 2.3 eV is DD-RSH-CAM's by our DFT code. The 4f electrons of Tm are held in the core, so any band edge, level or trapping that they would bring is left out. DD-RSH-CAM's share of exact exchange falls from 100% at short range to 13% at long range, which is the inverse of the crystal's electronic permittivity, and is half way between at 0.4 Å.", "As the Fermi level rises through the gap, the defect's charge goes from +2 to +1, then 0. (+2/+1) lies 1.78 eV above the valence-band top and 0.51 eV below the conduction-band bottom. (+1/0) isn't settled: at a charge of 0, a further electron may well be held like the one before it, but this method can't show by how much. It isn't known whether the defect can turn negative.", "Counting from the valence-band top, the study from r²SCAN's energies, in HSE06's gap of 2.1 eV, has (+2/+1) at 1.58 eV; (+1/0) not settled. That puts (+2/+1) 0.47 eV below HSE06's conduction-band bottom. That study's energy at a charge of +1 isn't plain r²SCAN's, whose self-interaction tends to spread a carrier. The trapped electron's energy is taken from its orbital, as calculated in the same structure without that carrier. Not all of that study's levels are settled.", "At a charge of +2, it has 6 Se at 2.69 to 3.23 Å, where Ag had 4 Se at 2.70 to 2.73 Å, and lies 1.0 Å off the site. At a charge of +1, with one unpaired electron and 58% of the atoms' spin on two Tm, it has 6 Se at 2.74 to 3.06 Å, where Ag had 4 Se at 2.70 to 2.73 Å, and lies 0.9 Å off the site.", "With self-interaction taken out, the study in r²SCAN traps an electron 0.47 eV from the conduction-band bottom, at a charge of +1. Methods can differ by half an eV or more on such a carrier, even on one structure.", "These further numbers aren't settled. By DD-RSH-CAM's own states, at +2, +1, 0, −1 and −2, (+1/0) lies 0.11 eV inside the conduction band.", "The remaining notes are on the crystal's structure and ground state.", "The crystal lies 5 meV per atom above another structure of this formula, one built by analogy with a form of TmAgTe₂, in space group P-42_1m."]}, "run_times": {"this_property": ["Our DFT code, r²SCAN DFPT permittivity and Born charges with their ground state (16 atoms, 48 k-points, 960-point k-mesh for the field's response in a reduced basis): 12 min on 16 vCPUs (Intel Xeon).", "Our DFT code, RPA@r²SCAN dielectric matrix at one q-point with its ground state (16 atoms, 2 k-points, 1,611 empty bands, 150 eV screening cutoff): 63 s on 16 vCPUs (Intel Xeon).", "Our DFT code, DD-RSH-CAM single point (16 atoms, 24 k-points): 4.7 min on 16 vCPUs (Intel Xeon).", "Our DFT code, DD-RSH-CAM's screened stand-in single point with band energies (16 atoms, 24 k-points, bands at 2 k-points): 4.2 min on 16 vCPUs (Intel Xeon).", "Our DFT code, r²SCAN single point (16 atoms, 24 k-points): 23 s on 4 vCPUs (AMD EPYC).", "Our DFT code, HSE06 single point with band energies (16 atoms, 24 k-points, bands at 2 k-points): 3.6 min on 16 vCPUs (AMD EPYC).", "Our DFT code, r²SCAN single point with band energies (16 atoms, 64 k-points, bands at 4 k-points): 29 s on 4 vCPUs (AMD EPYC).", "Our DFT code, r²SCAN DFPT Γ-point phonons, permittivity and Born charges with their ground state (16 atoms, 48 k-points, 960-point k-mesh for the field's response in a reduced basis): 4.7 min on one H100 GPU.", "pydefect, finite-size charge corrections, 29 runs: 1 to 3 s each on 4 vCPUs, summing to 77 s.", "Its runs, timed or not, include those on the perfect crystal, and the semilocal search for the defect's structures."]}}